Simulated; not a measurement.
{"formula": "C16H20N8O8Zn", "space_group": "P-1", "property": "refractive index and optical absorption", "method": {"name": "r²SCAN+rVV10 by independent particles, moved to HSE06's gap, without excitons, local fields, phonons or spin–orbit coupling", "program": "dft", "known_error": "In our tests on three crystals of molecules or rare-gas atoms the refractive index was 6 to 9% too high, partly because their relaxed cells are denser than the measured ones."}, "notes": ["Local fields, which are strong in a molecule or a molecular ion, would lower the index most along its bonds, and can halve the birefringence, though they hardly changed a carbonate's.", "The onsets rest on HSE06's gap, which is too narrow in such crystals, and leave out excitons, which lower a real edge and so take back much of that error, or reverse it. In our two tests, that gap lay 0.3 and 0.4 eV above the measured edge of absorption.", "Coordinates of k are in the reciprocal axes of the conventional cell.", "The remaining notes are on the crystal's structure and ground state.", "In a crystal of molecules, the gap in r²SCAN+rVV10 was typically 35 to 45% narrower than by G₀W₀ in our tests."], "structure": {"cell": {"a": 7.596, "b": 7.894, "c": 9.64, "alpha": 94.2, "beta": 106.75, "gamma": 114.35}, "sites": [["Zn", "1a", 0, 0, 0], ["C", "2i", 0.0263, 0.2975, 0.282], ["C", "2i", 0.0254, 0.1162, 0.5754], ["C", "2i", 0.1507, 0.0689, 0.5051], ["C", "2i", 0.1817, 0.4699, 0.3684], ["C", "2i", 0.29, 0.3528, 0.2163], ["C", "2i", 0.365, 0.6654, 0.9675], ["C", "2i", 0.4022, 0.3232, 0.1279], ["C", "2i", 0.4495, 0.1809, 0.9524], ["O", "2i", 0.0589, 0.2573, 0.6655], ["O", "2i", 0.1249, 0.8369, 0.1318], ["O", "2i", 0.3369, 0.1543, 0.5166], ["O", "2i", 0.4827, 0.9246, 0.6702], ["N", "2i", 0.0956, 0.2247, 0.1883], ["N", "2i", 0.3048, 0.1755, 0.0122], ["N", "2i", 0.3476, 0.5025, 0.3252], ["N", "2i", 0.398, 0.5768, 0.8568], ["H", "2i", 0.0614, 0.7966, 0.207], ["H", "2i", 0.129, 0.7755, 0.7178], ["H", "2i", 0.1885, 0.5711, 0.4536], ["H", "2i", 0.216, 0.6148, 0.9792], ["H", "2i", 0.2713, 0.9187, 0.1901], ["H", "2i", 0.2864, 0.4564, 0.777], ["H", "2i", 0.4141, 0.0745, 0.8584], ["H", "2i", 0.4373, 1.0076, 0.6164], ["H", "2i", 0.4507, 0.1139, 0.3904], ["H", "2i", 0.4871, 0.6236, 0.371]], "relaxed_in": "r²SCAN+rVV10", "starting_structure": "a measured one from the Crystallography Open Database"}, "values": {"refractive_index_at_long_wavelengths": 1.78, "electronic_permittivity": 3.18, "refractive_index_at_589_nm": 1.85, "refractive_index_at_589_nm_by_polarisation": {"at 43° from b": 1.5, "at 57° from b": 1.89, "at 31° from a": 2.09}, "birefringence_at_long_wavelengths": 0.497, "birefringence_at_589_nm": 0.592, "abbe_number": 16, "onset_of_direct_absorption_at_1_per_μm_eV": 4.04, "onset_above_band_gap_eV": 0.14, "onset_of_direct_absorption_at_10_per_μm_eV": 4.12, "direct_absorption_at_589_nm_per_μm": 0, "efficiency_of_an_ideal_solar_cell_0.5_μm_thick_by_direct_absorption_percent": 0.0}, "ground_state": {"method": "r²SCAN+rVV10", "program": "dft", "energy_above_hull_meV_per_atom": 180, "magnetic_order": "none"}, "notes_on_the_results": {"notes": ["Every transition is moved up by 0.76 eV, which makes the least direct gap 4.04 eV, as in HSE06. The band gap in HSE06 is 3.91 eV, and without phonons nothing is absorbed between the two.", "The transition across r²SCAN+rVV10's least direct gap, at a point near k = (0.23, −0.5, 0.21), is weak: its Kane energy 2|p|²/m is 0.14 eV, as a mean over polarisations. The first transition at that point whose mean Kane energy is 1 eV or more lies 0.35 eV higher. But absorption is strong just above that gap, so the transition across the least direct gap doesn't describe the edge.", "Some polarisation reaches 1 per μm at 4.04 eV, and at 4.52 eV all of them do, a spread of 0.47 eV. The first polarisation lies at 31° from a and the last at 46° from c, 87° apart.", "Up to 11 eV, the mean ε₂, smoothed by 0.1 eV, has peaks of 6.2 at 4.4 eV, 1.9 at 6.6 eV, 2.0 at 8.2 eV and 1.7 at 10.0 eV."]}, "run_times": {"this_property": ["HSE06 single point with band energies (53 atoms, 12 k-points, bands at 9 k-points): 32 s on 16 vCPUs (AMD EPYC).", "r²SCAN+rVV10 single point with independent-particle optics (53 atoms, 48 k-points, 215 bands, k·p interpolation between the k-points): 47 s on 16 vCPUs (Intel Xeon).", "r²SCAN+rVV10 single point with independent-particle optics (53 atoms, 48 k-points, 1 k-point for the optics, 73 empty bands): 38 s on 16 vCPUs (AMD EPYC).", "Together these used 31 vCPU-minutes."]}}